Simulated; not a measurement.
{"formula": "Sn3Te2S2", "space_group": "C2/m", "property": "band gap", "method": {"name": "HSE06, without phonons or spin–orbit coupling, but for the values that name the coupling", "program": "dft", "known_error": "In our tests HSE06 closed several narrow gaps, of up to 0.3 eV, and an optical one of 0.75 eV. A zero can also be false where the real crystal has a lower symmetry."}, "notes": ["The calculation keeps the crystal's symmetry, so it could miss a gap that needs orbitals or charges to order, or atoms to pair."], "structure": {"cell": {"a": 15.124, "b": 4.072, "c": 6.83, "beta": 107.08}, "sites": [["Sn", "2a", 0, 0, 0], ["Sn", "4i", 0.2533, 0, 0.2439], ["Te", "4i", 0.4011, 0, 0.691], ["S", "4i", 0.1517, 0, 0.8569]], "relaxed_in": "r²SCAN+rVV10", "starting_structure": "a calculated one from the Alexandria database"}, "values": {"band_gap_eV": 0.0, "band_gap_with_spin_orbit_eV": 0.0}, "ground_state": {"method": "r²SCAN+rVV10", "program": "dft", "energy_above_hull_meV_per_atom": 56, "band_gap_eV": 0.0, "band_gap_with_spin_orbit_eV": 0.0, "magnetic_order": "none"}, "notes_on_the_results": {"notes": ["When HSE06 is made self-consistent with spin–orbit coupling, there is still no gap."]}, "run_times": {"this_property": ["HSE06 single point with band energies (7 atoms, 80 k-points, bands at 10 k-points): 2.8 min on 16 vCPUs (AMD EPYC).", "r²SCAN+SOC single point with band energies (7 atoms, 160 k-points, with a search for the band edges over many further k-points): 16 s on 16 vCPUs (AMD EPYC).", "HSE06+SOC single point with band energies (7 atoms, 80 k-points, bands at 3 k-points): 34 min on 16 vCPUs (AMD EPYC).", "r²SCAN single point (7 atoms, 48 k-points): 6 s on 4 vCPUs (AMD EPYC).", "r²SCAN single point (7 atoms, 450 k-points): 9 s on 16 vCPUs (AMD EPYC).", "r²SCAN single point with band energies (7 atoms, 225 k-points, bands at 333 k-points): 14 s on 16 vCPUs (AMD EPYC).", "Together these used 10 vCPU-hours."]}}